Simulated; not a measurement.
{"formula": "BiZnO3", "space_group": "R3", "property": "point defect", "of": {"defect": "O vacancy", "site": ["O", "9b", 0.0138, 0.3126, 0.8756]}, "method": {"name": "r²SCAN supercell at one k-point, searched from several starting structures in PBEsol, corrected for its size, and set against HSE06's band edges", "program": "VASP 6.6.1, with our DFT code for the band edges and the permittivity, and pydefect 0.10.1 for the correction", "known_error": "Seven anion vacancies' levels were 0.6 eV from measured ones on average; formation energies were 0.5 eV off for Schottky and Frenkel pairs, nearly all in halides, and a like calculation of neutral oxygen vacancies was 0.8 eV off."}, "notes": ["The remaining notes are on the crystal's structure and ground state.", "The gap of an oxide of Zn, Cd, In or tetravalent Sn in r²SCAN is often half the real one."], "caution": "Some of these results are doubtful; see the notes after them.", "structure": {"cell": {"a": 5.568, "c": 14.167}, "sites": [["Bi", "3a", 0, 0, 0], ["Bi", "3a", 0, 0, 0.2759], ["Zn", "3a", 0, 0, 0.4895], ["Zn", "3a", 0, 0, 0.771], ["O", "9b", 0.0138, 0.3126, 0.8756], ["O", "9b", 0.0292, 0.6181, 0.0458]], "relaxed_in": "r²SCAN", "starting_structure": "a calculated one from the Alexandria database"}, "values": {"host_band_gap_eV": 1.47, "stable_charges": [2, 0, -2], "further_charges_may_be_stable": true, "transition_levels": [{"charges": "+2/0", "above_valence_band_eV": 0.76, "below_conduction_band_eV": 0.71}, {"charges": "0/-2", "above_valence_band_eV": 1.1, "below_conduction_band_eV": 0.37}], "formation_energy_with_fermi_level_at_valence_band_top_eV": {"+2": -0.6, "0": 0.91, "-1": 2.11, "-2": 3.12}, "formation_energy_with_fermi_level_in_mid_gap_eV": 0.87, "growth_for_these_energies": {"chemical_potentials_from_elements_at_0_K_eV": {"O": -0.04}, "in_equilibrium_with": ["the phases into which the crystal would decompose, in its place", "solid BiO₂ from the Materials Project", "solid Bi₄O₇ from the Materials Project"]}}, "ground_state": {"method": "r²SCAN", "program": "our DFT code", "energy_above_hull_meV_per_atom": 116, "magnetic_order": "none"}, "notes_on_the_results": {"notes": ["Charges from +2 to −2 were calculated, in a supercell of 60 atoms whose images lie 9.7 Å apart. There, at one mean-value k-point, away from Γ, VASP relaxed 13 defect structures with PBEsol, and then, with r²SCAN, the best at each charge that the defect held. A relaxation stops, often at its first step in the second functional, once it is predicted to gain under 4 meV more in the first or 8 meV in the second, and that gain is counted. One that runs out of steps may have up to 50 meV left. The size correction (after Kumagai and Oba) uses a static permittivity of 24 to 29 by axis. Of two sites it is on the one that is lowest at a charge of 0, by 0.08 eV in PBEsol. Its other charges were started only there, and on another site its levels may differ.", "Aligned by the mean electrostatic potential, HSE06's valence-band top lies 0.55 eV below r²SCAN's, and its conduction-band bottom 0.13 eV above r²SCAN's, whose gap is 0.79 eV with the supercell's settings. These values leave out spin–orbit coupling, which hardly changes the ground state's gap. Unless it is said below, a deep level stays put while those edges move, so its depth changes by that edge's shift.", "The level (+2/0) is where those two charges cross, but the charge +1 may be stable between them, since its electron might trap itself in so polar a crystal, and no distortion that would trap it was calculated. The charge of 0 may not be stable at all, since the state at a charge of +1 may lie lower. The level (0/−2) takes more than one electron at once, but there the charge −1 lies 0.09 eV higher, so near that a negative U isn't shown.", "At a charge of 0, its 2 nearest Bi (at first 2.11 to 2.45 Å away) move about 0.2 Å inwards, and its 2 nearest Zn (at first 2.13 to 2.26 Å away) move about 0.3 Å outwards. At a charge of +2, its 2 nearest Bi (at first 2.11 to 2.45 Å away) move about 0.15 Å inwards, and its 2 nearest Zn (at first 2.13 to 2.26 Å away) move about 0.3 Å outwards. At a charge of −2, its 2 nearest Bi (at first 2.11 to 2.45 Å away) move about 0.2 Å inwards, and its 2 nearest Zn (at first 2.13 to 2.26 Å away) move about 0.25 Å outwards.", "By these energies the crystal can't form from O₂ at 1000 K and 1 bar (−1.10 eV for O), so, of the growths that its competing phases allow, the one that needs the least of that gas is taken, whether or not it is the best. These energies put the crystal 116 meV per atom above its competing phases of other formulas, so it is taken as level with them, which narrows the chemical potentials' range or fixes them.", "At a charge of −2 the defect can capture a hole from the valence-band top, which frees 1.01 eV. Its luminescence isn't settled, since with the atoms held the charge of −1 didn't stay on the defect, so these numbers are only for information. The atoms then move, by 4.9 amu^½ Å in mass-weighted distance, and give 0.36 eV to phonons, so the emission peaks at 0.65 eV. Of that relaxation, 0.12 eV is the correction for the cell's size, mostly for the ions' polarisation beyond it. The motion and its forces are only those within the cell. By the forces that set off that motion, the phonons' mean energy is 32 meV, and so the Huang–Rhys factor is 11. That makes the band 0.25 eV wide at half its height in the cold, and 0.34 eV at 300 K. The two states' parabolas cross 0.29 eV up, which is the classical barrier to capture without light. Any error in HSE06's gap passes into these energies. This capture is at the level (−1/−2), 1.01 eV above the valence-band top and 0.46 eV below the conduction-band bottom. That isn't among the levels above, since the state at a charge of −1 misses being stable by 0.09 eV where it comes nearest. In that state, with one unpaired electron and 67% of the atoms' spin on four O and one Bi, its 2 nearest Bi (at first 2.11 to 2.45 Å away) move about 0.2 Å inwards, and its 2 nearest Zn (at first 2.13 to 2.26 Å away) move about 0.25 Å outwards.", "These further numbers aren't settled. A state at a charge of +1 isn't counted, since a carrier might trap itself more deeply. If it is counted, then by r²SCAN's own states, at +2, +1, 0, −1 and −2, the metastable (+2/+1) lies 0.11 eV below the conduction-band bottom. A carrier in a wide orbital is counted from its band edge there, and moves with it from r²SCAN to HSE06. The energy of so spread a hole depends on the cell. At its one k-point, the perfect crystal's highest filled level lies 0.00 eV below the valence-band top.", "A separate search, for the crystal's doping limits, found this defect lower, with a formation energy at the valence-band top of 2.75 eV at a charge of −2 and 5.12 eV at −4, though perhaps on another site. So a stable charge or a level may be missing or wrong here.", "With the Fermi level less than 0.30 eV above the valence-band top its energy is below zero, so it would form until it had pushed the Fermi level back. No growth is in equilibrium with so unstable a crystal. Its own atoms' chemical potentials are on average 0.12 eV higher than those that are used, and one element's may be many times that, which would shift the formation energies, but not the levels.", "The remaining notes are on the crystal's structure and ground state.", "Another structure of this formula, one from the Materials Project in space group P2_1/c, lies 21 meV per atom below the crystal."]}, "run_times": {"this_property": ["Our DFT code, r²SCAN single point (10 atoms, 4×4×4 k-mesh): 6 s on 4 vCPUs (Intel Xeon 6975P-C).", "Our DFT code, HSE06 single point with band energies (10 atoms, 5×5×5 k-mesh, bands at 2 k-points): 54 s on 16 vCPUs (AMD EPYC).", "Our DFT code, r²SCAN single point with band energies (10 atoms, 196 k-points, bands at 4 k-points): 9 s on 4 vCPUs (AMD EPYC).", "Our DFT code, r²SCAN DFPT Γ-point phonons, permittivity and Born charges with their ground state (10 atoms, 6×6×6 k-mesh, further k-points of its own for the field's response): 31 s on 16 vCPUs (AMD EPYC).", "pydefect, finite-size charge corrections, 16 runs: 2 to 3 s each on 4 vCPUs, summing to 40 s.", "Its runs, timed or not, include those on the perfect crystal, and any on an element, but not those behind its hull of competing phases."]}}